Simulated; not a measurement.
{"formula": "SiO2", "space_group": "P3_221", "property": "a dopant's or impurity's charge states, levels and formation energy", "of": {"defect": "Al on Si's site"}, "series": ["Guests on Si's site in SiO2 (P3_221)", "Al on Si's site in different crystals"], "results": {"r²SCAN": {"method": {"name": "r²SCAN supercell at one k-point, searched from several starting structures in PBEsol, with more supplied afterwards, corrected for its size, and set against HSE06's band edges, with the energies of the states that are stable or nearly so from a larger supercell of 162 atoms", "program": "VASP 6.6.1 for the supercells and the alignment of the band edges, and our DFT code for the host's permittivities, gap in HSE06 and competing phases, with our own scripts for the search, the relaxations and the size correction", "known_error": "As it's run here, 23 levels of single acceptors were 0.20 eV from measured ones on average, or 48% of their mean depth, and mostly too deep. It gave no value for 1 more, which may be the harder ones. The tests of the method as it's run here weren't blind: the calculation, and our rules for which values count, were refined after results on those cases had been seen, though nothing was fitted to them. With earlier builds and no larger supercell, a blind test missed our pass mark on 15 acceptors, whose depths were 0.20 eV from measured ones on average (75% of the mean depth), and mostly too large. Localised holes have come out as much as 0.8 eV too deep, which for Zn in Ga₂O₃ was 108% of the measured depth. Formation energies were checked only for 8 interstitial 3d metals in Si, and were 0.43 eV (16%) from measured ones on average, and mostly too low.", "formation_energies": "They are VASP's, all raised by 0.03 eV, which is our DFT code's difference from it on single points at a charge of −1, each with its own elements. That is because VASP's PAW files here are lighter."}, "values": {"host_band_gap_in_HSE06_eV": 7.79, "stable_charges": null, "transition_levels": [{"charges": "+3/+1", "above_valence_band_eV": null, "below_conduction_band_eV": null}, {"charges": "+1/0", "above_valence_band_eV": null, "below_conduction_band_eV": null}, {"charges": "0/-1", "rests_on": "the carrier's orbital in the distorted cell without it, which avoids self-interaction", "above_valence_band_eV": 2.55, "below_conduction_band_eV": 5.25, "kind": "hole localised at the defect"}], "formation_energy_with_fermi_level_at_valence_band_top_eV": {"+3": 1.01, "+1": null, "0": 1.77, "-1": 4.32}, "formation_energy_with_fermi_level_in_mid_gap_eV": 0.42, "growth_for_these_energies": {"favours_the_defect": "most", "chemical_potentials_from_elements_at_0_K_eV": {"Al": -6.64, "Si": -6.86}, "in_equilibrium_with": ["O₂ gas at 1000 K and 1 bar", "solid Al₂SiO₅ from the Materials Project"]}, "unpaired_electrons": {"+3": 2, "0": 1, "-1": 0}, "capture_of_a_carrier": {"charge_before": 0, "captures": "electron", "zero_phonon_line_eV": 5.25, "relaxation_energy_eV": 1.41, "mean_phonon_energy_meV": 90, "huang_rhys_factor": 15.6, "classical_barrier_to_nonradiative_capture_eV": 2.61, "emission_peak_if_radiative_eV": 3.84, "emission_width_at_300_K_eV": 0.87}}, "bader_charges": {"method": "Bader's partition of r²SCAN's density in our DFT code, on VASP's structures and spins, in units of e. They are usually much smaller than formal charges.", "by_the_cell's_charge": {"+3": {"guest": 2.59, "atom_that_it_replaces": 3.37, "nearest_neighbours": [{"element": "O", "count": 4, "mean_charge": -1.68, "in_the_perfect_crystal": -1.68}]}, "−1": {"guest": 2.6, "atom_that_it_replaces": 3.37, "nearest_neighbours": [{"element": "O", "count": 4, "mean_charge": -1.69, "in_the_perfect_crystal": -1.68}]}}}, "second_code": {"method": "Our DFT code repeated the stable states in r²SCAN as single points on VASP's structures and spins, with its own PAW files and its own energies of the elements. It then searched each for a lower electronic state, with the spin free and the atoms held. The structures, the band edges, any change in a larger supercell and any hydrogen-like estimate are taken from the first calculation, so those aren't checked. For a localised carrier only the closed shell at its structure was repeated, since its energy is taken from that.", "levels_above_valence_band": {"(0/−1)": {"VASP_eV": 2.55, "dft_eV": 2.52, "difference_as_percent_of_the_gap": -0.3}}, "formation_energy_from_the_elements_in_mid_gap": {"VASP_eV": 0.61, "dft_eV": 0.64, "difference_as_percent": 4.2}, "search_by_charge": {"+3": "It found no state more than 0.05 eV lower.", "−1": "It found no state more than 0.05 eV lower."}}}, "HSE06": {"method": {"name": "HSE06 supercell at one k-point, with the atoms relaxed from where r²SCAN left them after a search in PBEsol, and also from where the other hybrid did, and from the structures that were supplied afterwards, and corrected for its size, with r²SCAN's changes of energy in a larger supercell of 162 atoms", "program": "Our DFT code, after the semilocal runs in VASP 6.6.1, with our own scripts for the search, the relaxations and the size correction", "known_error": "As it's run here, 22 levels of single acceptors were 0.12 eV from measured ones on average, or 29% of their mean depth. It gave no value for 2 more, which may be the harder ones. The tests of the method as it's run here weren't blind: the calculation, and our rules for which values count, were refined after results on those cases had been seen, though nothing was fitted to them. It usually binds a localised hole less deeply than the study in r²SCAN does."}, "values": {"host_band_gap_eV": 7.82, "stable_charges": [3, 0, -1], "transition_levels": [{"charges": "+3/0", "above_valence_band_eV": 0.83, "below_conduction_band_eV": 6.99}, {"charges": "0/-1", "above_valence_band_eV": 1.34, "below_conduction_band_eV": 6.48}], "capture_of_a_carrier": {"charge_before": 0, "captures": "electron", "zero_phonon_line_eV": 6.48, "relaxation_energy_eV": 1.34, "mean_phonon_energy_meV": 93, "huang_rhys_factor": 14.4, "classical_barrier_to_nonradiative_capture_eV": 4.94, "emission_peak_if_radiative_eV": 5.14, "emission_width_at_300_K_eV": 0.85}, "further_charges_may_be_stable": true}}, "DD-RSH-CAM": {"method": {"name": "DD-RSH-CAM supercell at one k-point, with the atoms relaxed from where r²SCAN left them after a search in PBEsol, and also from where the other hybrid did, and from the structures that were supplied afterwards, and corrected for its size, with r²SCAN's changes of energy in a larger supercell of 162 atoms", "program": "Our DFT code, after the semilocal runs in VASP 6.6.1, with our own scripts for the search, the relaxations and the size correction", "known_error": "As it's run here, 20 levels of single acceptors were 0.53 eV from measured ones on average, or 122% of their mean depth, and mostly too deep. We count that as a miss. It gave no value for 4 more, which may be the harder ones. The tests of the method as it's run here weren't blind: the calculation, and our rules for which values count, were refined after results on those cases had been seen, though nothing was fitted to them. Localised holes have come out over 1 eV too deep, which for Li in MgO is over 150% of the measured depth."}, "values": {"host_band_gap_eV": 10.96, "stable_charges": [3, 0, -1], "transition_levels": [{"charges": "+3/0", "above_valence_band_eV": 2.81, "below_conduction_band_eV": 8.15}, {"charges": "0/-1", "above_valence_band_eV": 3.55, "below_conduction_band_eV": 7.41}], "capture_of_a_carrier": {"charge_before": 0, "captures": "electron", "zero_phonon_line_eV": 7.41, "relaxation_energy_eV": 1.85, "mean_phonon_energy_meV": 92, "huang_rhys_factor": 20.0, "classical_barrier_to_nonradiative_capture_eV": 4.19, "emission_peak_if_radiative_eV": 5.56, "emission_width_at_300_K_eV": 1.0}, "further_charges_may_be_stable": true}}}, "agreement": "The functionals HSE06 and DD-RSH-CAM agree that this defect can turn positive (a donor level) or negative (an acceptor level), and that it is stable at a charge of +3, 0 and −1. A level counts here however deep it is, and needn't dope the crystal. Further charges may be stable in each. The defect has no settled list of charges in r²SCAN. Of the levels that can be compared, (0/−1) differs most: r²SCAN, HSE06 and DD-RSH-CAM put it 33%, 17% and 32% of the way up their gaps, and differ by 16% of the gap. Levels that aren't settled in r²SCAN are left out of this comparison, and may differ more. These results aren't independent: they share the structures that were supplied, the hybrids otherwise start from r²SCAN's structures and spins, or from each other's, and try no other charge, and r²SCAN takes HSE06's band edges.", "formation_energy_from_the_elements_in_mid_gap": {"about": "The guest comes from its element at 0 K, and any atom that it replaces returns to its own, so no compound limits their chemical potentials. The Fermi level is in the middle of HSE06's gap, and each method has its own lowest charge there. The elements have r²SCAN's structures and magnetic orders in each method, but for weak moments and moves worth under 0.05 eV, and any change that r²SCAN found in a larger supercell is added in each. Unless it's noted otherwise, the r²SCAN and rev-vdW-DF2 values are VASP's, shifted by our DFT code's difference from it on single points in r²SCAN. The HSE06 value comes from the same code and supercells as its levels, with no dispersion forces. The rev-vdW-DF2 value comes from single points in VASP on r²SCAN's structures and spins, at each charge within 0.5 eV of the lowest in r²SCAN. HSE06's and rev-vdW-DF2's formation energies haven't been checked against measurements.", "r²SCAN": {"program": "VASP, shifted towards our DFT code", "charge": -1, "energy_eV": 0.64}, "HSE06": {"program": "our DFT code", "charge": -1, "energy_eV": 0.74, "by_charge_with_fermi_level_at_valence_band_top_eV": {"+3": 0.83, "0": 3.32, "−1": 4.65}}, "rev-vdW-DF2": {"program": "VASP, shifted towards our DFT code", "charge": -1, "energy_eV": 0.46}, "agreement": {"on_the_sign": "they agree", "spread_eV": 0.28, "spread_as_percent_of_the_mean_size": 46}}, "explaining_quantities": {"about": "These are for the first supercell, and the charges that came out stable, except those whose energy is only an estimate. Each functional relaxes from the last one's structure, and stops once it's predicted to gain under 8 meV more (16 in r²SCAN, after its first step), so distances may be a few hundredths of an Å off its own minimum, or still the last one's. One k-point can split bonds that should be equal, by as much as 6% for a soft centre in a narrow gap, and so a splitting of that size doesn't show a real distortion. A guest's move off its site may be false too. Orbitals are Kohn–Sham ones at the supercell's one k-point, which misses the band edges, and count from that functional's own valence-band top with no correction for the cell's charge, so they aren't transition levels. The nearest atoms needn't all be bonded.", "host_band_edges_on_r²SCAN's_structure_with_the_mean_potentials_aligned": {"r²SCAN": {"valence_band_top_eV": 0.0, "conduction_band_bottom_eV": 6.6}, "HSE06": {"valence_band_top_eV": -0.89, "conduction_band_bottom_eV": 6.9}}, "host_static_permittivity_in_r²SCAN_principal_values": [4.4, 4.4, 4.6], "r²SCAN": {"moments_and_shares": "within VASP's atomic spheres", "nearest_atoms_of_the_replaced_atom_Å": {"O": [1.61, 1.61, 1.62, 1.62]}, "by_charge": {"+3": {"is_settled": false, "no_atom_moved_in_this_functional": true, "nearest_atoms_Å": {"O": [1.68, 1.68, 1.93, 1.93]}, "guest_off_its_site_Å": 2.15, "largest_move_of_a_host_atom_Å": 1.37, "the_cell's_moment_μB": 2, "moment_on_the_guest_μB": 0.0, "highest_filled_orbital": {"eV": 1.78, "percent_on_the_guest": 0}, "lowest_empty_orbital": {"eV": 5.07, "percent_on_the_guest": 0}}, "0": {"is_settled": false, "nearest_atoms_Å": {"O": [1.69, 1.69, 1.71, 1.86]}, "guest_off_its_site_Å": 0.22, "largest_move_of_a_host_atom_Å": 0.24, "percent_of_the_trapped_carrier_on_the_guest": 0}, "-1": {"is_settled": false, "no_atom_moved_in_this_functional": true, "nearest_atoms_Å": {"O": [1.72, 1.72, 1.73, 1.73]}, "guest_off_its_site_Å": 0.08, "largest_move_of_a_host_atom_Å": 0.19, "the_cell's_moment_μB": 0, "highest_filled_orbital": {"eV": 0.75, "percent_on_the_guest": 0}, "lowest_empty_orbital": {"eV": 7.21, "percent_on_the_guest": 1}}}}, "HSE06": {"moments_and_shares": "Hirshfeld's and Voronoi's, in our DFT code", "nearest_atoms_of_the_replaced_atom_Å": {"O": [1.61, 1.61, 1.61, 1.61]}, "by_charge": {"+3": {"nearest_atoms_Å": {"O": [1.68, 1.68, 1.93, 1.93]}, "guest_off_its_site_Å": 2.15, "largest_move_of_a_host_atom_Å": 1.38, "the_cell's_moment_μB": 2, "moment_on_the_guest_μB": 0.0, "highest_filled_orbital": {"eV": 1.84, "percent_on_the_guest": 0}, "lowest_empty_orbital": {"eV": 7.03, "percent_on_the_guest": 0}}, "0": {"nearest_atoms_Å": {"O": [1.69, 1.69, 1.71, 1.86]}, "guest_off_its_site_Å": 0.21, "largest_move_of_a_host_atom_Å": 0.24, "the_cell's_moment_μB": 1, "moment_on_the_guest_μB": 0.01, "highest_filled_orbital": {"eV": 0.19, "percent_on_the_guest": 1}, "lowest_empty_orbital": {"eV": 1.56, "percent_on_the_guest": 1}}, "-1": {"nearest_atoms_Å": {"O": [1.73, 1.73, 1.73, 1.73]}, "guest_off_its_site_Å": 0.08, "largest_move_of_a_host_atom_Å": 0.19, "the_cell's_moment_μB": 0, "highest_filled_orbital": {"eV": 0.75, "percent_on_the_guest": 1}, "lowest_empty_orbital": {"eV": 8.42, "percent_on_the_guest": 0}}}}, "DD-RSH-CAM": {"moments_and_shares": "Hirshfeld's and Voronoi's, in our DFT code", "nearest_atoms_of_the_replaced_atom_Å": {"O": [1.59, 1.59, 1.59, 1.59]}, "by_charge": {"+3": {"nearest_atoms_Å": {"O": [1.66, 1.66, 1.91, 1.91]}, "guest_off_its_site_Å": 2.18, "largest_move_of_a_host_atom_Å": 1.43, "the_cell's_moment_μB": 2, "moment_on_the_guest_μB": 0.0, "highest_filled_orbital": {"eV": 1.33, "percent_on_the_guest": 0}, "lowest_empty_orbital": {"eV": 11.4, "percent_on_the_guest": 3}}, "0": {"nearest_atoms_Å": {"O": [1.67, 1.67, 1.68, 1.89]}, "guest_off_its_site_Å": 0.24, "largest_move_of_a_host_atom_Å": 0.25, "the_cell's_moment_μB": 1, "moment_on_the_guest_μB": 0.02, "highest_filled_orbital": {"eV": 0.24, "percent_on_the_guest": 1}, "lowest_empty_orbital": {"eV": 6.08, "percent_on_the_guest": 2}}, "-1": {"nearest_atoms_Å": {"O": [1.71, 1.71, 1.71, 1.71]}, "guest_off_its_site_Å": 0.07, "largest_move_of_a_host_atom_Å": 0.19, "the_cell's_moment_μB": 0, "highest_filled_orbital": {"eV": 0.85, "percent_on_the_guest": 1}, "lowest_empty_orbital": {"eV": 11.58, "percent_on_the_guest": 0}}}}}, "structure": {"host": {"relaxed_in": "r²SCAN", "relaxed_by": "our DFT code", "cell": {"a": 4.92, "c": 5.416}, "sites": [["Si", "3a", 0.4689, 0, "2/3"], ["O", "6c", 0.1439, 0.7308, 0.5489]], "starting_structure": "a measured one from the Crystallography Open Database"}, "defect_in_r²SCAN": {"supercell_vectors_Å": [[-4.92, -8.521, 0.0], [-9.839, 0.0, 0.0], [0.0, 0.0, -10.832]], "the_16_nearest_atoms_from_the_guest_by_charge_Å": {"+3, not settled": [["O", -0.95, -0.62, 1.24], ["O", -0.94, 0.61, -1.25], ["O", 1.53, -0.99, -0.65], ["O", 1.52, 0.99, 0.66], ["Si", 2.72, 0.0, 0.01], ["Si", -0.73, 2.05, -1.9], ["Si", -0.71, -2.05, 1.91], ["O", -0.62, 3.14, -0.7], ["O", -0.63, -3.17, 0.73], ["O", 0.74, -1.92, 2.62], ["O", 0.71, 1.92, -2.64], ["Si", 1.7, -2.25, -1.8], ["Si", 1.71, 2.25, 1.81], ["O", -3.4, 0.72, 0.35], ["O", 0.76, -1.8, -3.01], ["O", 0.77, 1.81, 3.02]], "0, not settled": [["O", -0.89, -1.19, -0.81], ["O", -0.89, 1.35, 0.5], ["O", 1.16, -0.52, 1.14], ["O", 1.16, 0.61, -1.33], ["Si", -0.85, 2.38, 1.71], ["Si", 1.66, -1.92, 1.71], ["Si", -0.84, -2.3, -1.94], ["Si", 1.7, 2.08, -1.94], ["O", -1.79, -1.75, 2.31], ["O", 1.69, -3.01, 0.5], ["O", 0.63, 2.55, 2.33], ["O", -1.83, 1.78, -2.54], ["O", 1.72, 3.08, -0.7], ["O", 0.64, -2.52, -2.55], ["O", 0.67, -2.48, 2.87], ["O", -1.8, 1.85, 2.92]], "-1, not settled": [["O", -0.99, -1.27, -0.6], ["O", -0.99, 1.28, 0.6], ["O", 1.01, 0.55, -1.29], ["O", 1.01, -0.55, 1.3], ["Si", 1.53, 1.94, -1.82], ["Si", 1.53, -1.94, 1.82], ["Si", -0.95, -2.31, -1.79], ["Si", -0.95, 2.31, 1.79], ["O", 1.58, -3.05, 0.63], ["O", 1.58, 3.05, -0.63], ["O", 0.52, -2.53, -2.44], ["O", 0.52, 2.53, 2.44], ["O", -1.9, 1.79, -2.43], ["O", -1.9, -1.79, 2.43], ["O", 0.58, 2.54, -3.01], ["O", 0.58, -2.54, 3.01]]}}}, "notes": {"on all the methods": ["Charges from +3 to −1 were calculated, in a supercell of 72 atoms whose images lie 9.8 Å apart. There, at one mean-value k-point, away from Γ, VASP relaxed 48 defect structures with PBEsol, and then, with r²SCAN, the best at each charge that the defect held. A relaxation stops, often at its first step in the second functional, once it is predicted to gain under 4 meV more in the first or 8 meV in the second (16 after its first step), and that gain is counted. One that runs out of steps may have up to 50 meV left. The size correction (after Kumagai and Oba) uses a static permittivity of 4.4 to 4.6 by axis. Of the structures in PBEsol, 24 began from random distortions, at charges of +1 and −1. Where PBEsol left other forms near the best there, the lowest few were relaxed in r²SCAN too. That stage found no clearly lower state that is counted. After all that, three more structures were supplied, since other runs of ours suggested a lower state or a further stable charge. At +3 and +2 there were three that we had reached by relaxations, at this charge or others, from a structure that our searches by DFT had found for another guest in this crystal. Each was relaxed in r²SCAN in the first supercell and, if it was sound there, in the larger one, which decides. That lowered r²SCAN's own state by 4.84 eV at +3 and 0.72 eV at +2.", "At a charge of +3 it has moved so far that it is really an interstitial beside a vacancy.", "At a charge of +3 and +2 the larger supercell changed the energy by far more than is usual, so the two cells may have relaxed to different structures, and the energies and levels there are less sure.", "Only the nearest neighbours are listed, so longer bonds may be left out.", "Every value leaves out spin–orbit coupling, which in r²SCAN hardly changes the host's gap.", "The host was relaxed with its symmetry kept. On a coarser k-mesh that both codes took, VASP's gap with the supercell's PAW files differs from our DFT code's in HSE06 by −0.005 eV (−0.1%), and in DD-RSH-CAM by −0.001 eV (+0.0%).", "DD-RSH-CAM's share of exact exchange comes from the electronic permittivity in r²SCAN, and wasn't made self-consistent. Fitted to the screening in the random-phase approximation on r²SCAN's bands, its inverse range is 1.42 Å⁻¹.", "The search can still miss a lower structure. In 91 settled defects of a random sample, twelve further random starting structures at each charge that they held lowered the least energy at some Fermi level by over 0.1 eV in 11, in r²SCAN's first supercell. The median of those falls was 0.4 eV (17% of the gap), and the largest 1.9 eV. Counting unstable charges too, 27 of 424 states fell by over 0.1 eV. This record's values include no such further random structures.", "To scale any error here, 0.1 eV is 1.3% of this crystal's gap in HSE06. The tests and other runs of ours that the methods' notes cite mostly used earlier builds of the programs."], "on r²SCAN": ["Aligned by the mean electrostatic potential, HSE06's valence-band top lies 0.89 eV below r²SCAN's, and its conduction-band bottom 0.30 eV above r²SCAN's, whose gap is 6.60 eV with the supercell's settings. Unless it is said below, a deep level stays put while those edges move, so its depth changes by that edge's shift.", "With r²SCAN, VASP also relaxed the states that are stable or nearly so in a larger supercell, of 162 atoms whose images lie 13.8 Å apart, and corrected them likewise. That changed their energies by +0.98 eV at +3, +0.87 eV at +2, −0.03 eV at 0 with the hole trapped and −0.01 eV at −1. The results include those changes, while the structures and the relaxation that follows a capture are the first cell's. Any other charge takes the change of the nearest one that was repeated without a trapped carrier. Counting from the valence-band top, the first cell alone gave (+3/0) unsettled at 0.59 eV; (0/−1) at 2.52 eV.", "The level (+1/0) isn't given: a further electron may well be held like the one before it, but this method can't show how deeply. At the level (0/−1) the hole is localised on a single O (one with 1 Al and 1 Si neighbours). Its energy is taken from the orbital that it empties, in the distorted cell with that orbital filled, since r²SCAN would spread it out, and moves with the valence-band top from r²SCAN to HSE06.", "At a charge of −1, it has 4 O at 1.73 Å, where Si had 4 O at 1.61 Å. At a charge of +3, with two unpaired electrons and 100% of the atoms' spin on two O, it has 4 O at 1.68 to 1.93 Å, where Si had 4 O at 1.61 Å (of which 2 O are now 3.49 to 3.65 Å away), and lies 2.1 Å off the site, and 2 Si atoms have moved 1.4 Å away from the defect's site, and two O have formed a bond of 1.22 Å. At a charge of 0 the defect has the localised hole. 83% of its orbital is on one O. The O's bond to Si, of 1.58 Å, lengthens by 0.11 Å, and its bond to Al, of 1.73 Å, lengthens by 0.13 Å.", "At a charge of 0 the defect can capture an electron from the conduction-band bottom, which frees 5.25 eV. The atoms then move, by 1.8 amu^½ Å in mass-weighted distance, and give 1.41 eV to phonons, so the emission peaks at 3.84 eV. Of that relaxation, 0.39 eV is the correction for the cell's size, mostly for the ions' polarisation beyond it. The motion and its forces are only those within the cell. By the forces that set off that motion, the phonons' mean energy is 90 meV, and so the Huang–Rhys factor is 16. That makes the band 0.84 eV wide at half its height in the cold, and 0.87 eV at 300 K. The two states' parabolas cross 2.6 eV up, which is the classical barrier to capture without light. Any error in HSE06's gap passes into these energies. Stiff modes rule the phonons' mean energy, so the Huang–Rhys factor is a lower bound. In our tests of an earlier version of this method in GaN, emission peaks were 0.15 to 0.9 eV too low, or 4 to 26% of its gap.", "These further numbers aren't settled. A state at a charge of +1 isn't counted, since this method can't put a further, loosely held hole on the same footing as the trapped first one. If it is counted, then by r²SCAN's own states, at +3, +2, +1, 0 and −1, without the trapped one, (+2/+1) lies 0.77 eV inside the valence band, (+3/+1) lies 0.50 eV above the valence-band top and (+1/0) lies 0.55 eV above the valence-band top.", "There is only a bound on the energy at a charge of +1, so the levels on either side aren't settled. By this method a hole also traps itself in the perfect crystal, by 0.68 eV, so no more than the rest of its depth binds it to the defect.", "These numbers aren't settled, and are only for information. The charges that came out stable are +3, 0 and −1. With the Fermi level at the valence-band top, the formation energy came out at 10.32 eV or less at a charge of +1. A bound isn't a run's energy, but that of the next charge with a weakly bound carrier added. Counted from the valence-band top, the runs put the level (+3/0) at 0.25 eV.", "With the Fermi level at the valence-band top, the formation energy is 2.78 eV at a charge of +2. By these runs that charge is never stable.", "O₂ is taken as no richer than at 1000 K and 1 bar, and all else is at 0 K. With the Fermi level less than 3.48 eV below the conduction-band bottom its energy is below zero, so it would form until it had pushed the Fermi level back.", "The size correction reaches 1.6 eV in the first supercell, so the energy at a charge of +3 is less sure. HSE06 often makes so wide a gap too narrow, by a few tenths of an eV or, in the widest, by over 2 eV, so levels may lie further from one edge or both than is given, and one just inside the true gap may be missed. The edges' error also passes into the formation energies of charged states, and of those with a shallow or localised carrier.", "At a charge of +3, some of the holes are in a bond between the host's own O atoms. In r²SCAN the lowest such bond that we found in the perfect crystal, calculated likewise, has its own level (+2/0) 1.00 eV below the valence-band top.", "The chemical potentials rest on energies at 0 K in r²SCAN, by our DFT code, of the elements, the host and any competing phases, each relaxed within its symmetry and searched for lower magnetic states in small cells. Those phases were picked from lists of known and predicted crystals by earlier calculations and learned potentials' estimates, so one may have been missed. Unmeasured cells that seem to be only the host with a little of the guest weren't counted.", "Between the charges +3 and −1 this Al's Bader charge changes by only 0.01 e, so the carriers that make that difference probably lie mostly on the host's atoms."], "on HSE06": ["Our DFT code then relaxed the perfect cell and twelve of the defect's structures in HSE06, on the same lattice. The perfect cell's atoms moved by up to 0.01 Å, which gained 0.03 eV, and the defect's structures were given the same moves beforehand. The valence-band top and the gap of 7.82 eV are HSE06's by our DFT code for the crystal's own cell, whose atoms were relaxed likewise, but on a k-mesh and with its symmetry kept. That widened the gap by 0.03 eV.", "At each structure's end our DFT code searched for a lower electronic state, with the net spin free. The atoms were held in that search, so it can miss a state that is lower only once they have moved. At a charge of +1 the state that counts is that search's, with two unpaired electrons, and lies 0.83 eV below the state with no net spin from which the search began, which is part of its gain on relaxing.", "At a charge of +3 the defect was also relaxed from the structure and spin that it has in DD-RSH-CAM, which gave no clearly lower state that it holds tightly. At a charge of +2 the defect was also relaxed from the structure and spin that it has in DD-RSH-CAM, which gave no clearly lower state that it holds tightly. At a charge of +1 the defect was also relaxed from the structure and spin that it has in DD-RSH-CAM, which gave no clearly lower state that it holds tightly. Last, this hybrid relaxed the defect straight from each supplied structure. At +3 and +2 that gave the state that counts, whose gain on relaxing is from there.", "With r²SCAN, VASP also relaxed the states that are stable or nearly so in a larger supercell, of 162 atoms whose images lie 13.8 Å apart, and corrected them likewise. That changed their energies by +0.98 eV at +3, +0.87 eV at +2, −0.03 eV at 0 and −0.01 eV at −1. HSE06 wasn't run in that cell, and its energies at those charges are given the same changes. Any other charge takes the change of the nearest one that was repeated without a trapped carrier. Where its own hole is spread and not trapped, that state takes the change of the one without it.", "As the Fermi level rises through the gap, the defect's charge goes from +3 to 0, then −1. (+3/0) lies 0.83 eV above the valence-band top and 6.99 eV below the conduction-band bottom. It takes more than one electron at once (negative U), and there the charge +2 lies 1.17 eV higher and +1 lies 0.63 eV higher. (0/−1) lies 1.34 eV above the valence-band top and 6.48 eV below the conduction-band bottom.", "Counting from the valence-band top, the study from r²SCAN's energies, in HSE06's gap of 7.79 eV on r²SCAN's structure, has (+3/0) unsettled at 0.25 eV; (0/−1) at 2.55 eV. That study's energy at a charge of 0 isn't plain r²SCAN's, whose self-interaction tends to spread a carrier. The trapped hole's energy is taken from its orbital, as calculated in the same structure without that carrier.", "At a charge of −1, it has 4 O at 1.73 Å, where Si had 4 O at 1.61 Å. At a charge of 0, with one unpaired electron and 70% of the atoms' spin on one O, it has 4 O at 1.69 to 1.86 Å, where Si had 4 O at 1.61 Å. At a charge of +3, with two unpaired electrons and 98% of the atoms' spin on two O, it has 4 O at 1.68 to 1.93 Å, where Si had 4 O at 1.61 Å (of which 2 O are now 3.48 to 3.63 Å away), and lies 2.1 Å off the site, and 2 Si atoms have moved 1.4 Å away from the defect's site, and two O have formed a bond of 1.19 Å.", "The defect's own relaxation in HSE06 gained 0.05 eV at +3, 0.05 eV at +2, 0.85 eV at +1, 0.01 eV at 0 and 0.01 eV at −1. With self-interaction taken out, the study in r²SCAN traps a hole 2.55 eV from the valence-band top, at a charge of 0. Methods can differ by half an eV or more on such a carrier, even on one structure.", "At a charge of 0 the defect can capture an electron from the conduction-band bottom, which frees 6.48 eV. The atoms then move, by 1.7 amu^½ Å in mass-weighted distance, and give 1.34 eV to phonons, so the emission peaks at 5.14 eV. Of that relaxation, 0.38 eV is the correction for the cell's size, mostly for the ions' polarisation beyond it. The motion and its forces are only those within the cell. By the forces that set off that motion, the phonons' mean energy is 93 meV, and so the Huang–Rhys factor is 14. That makes the band 0.83 eV wide at half its height in the cold, and 0.85 eV at 300 K. The two states' parabolas cross 4.9 eV up, which is the classical barrier to capture without light. Any error in HSE06's gap passes into these energies. Stiff modes rule the phonons' mean energy, so the Huang–Rhys factor is a lower bound. This hybrid's light, as it's calculated here, wasn't checked against measurement.", "In the study in r²SCAN, the last hole at a charge of +3 is bound hardly more deeply, if at all, than one that traps itself in the perfect crystal, which gains 0.68 eV with its self-interaction avoided. So it may belong or pass to the host, and that charge may not be stable. HSE06 often makes so wide a gap too narrow, by a few tenths of an eV or, in the widest, by over 2 eV, so levels may lie further from one edge or both than is given, and one just inside the true gap may be missed.", "The search didn't go past a charge of +3, at which two O are bonded to each other. Such a state can often take a further hole, so a higher charge may be stable.", "The search can miss holes that are trapped on separate anions, and the hybrid was given a further start for them only where its notes say so, on one choice of atoms. So a state with several holes may lie lower than any here, by some tenths of an eV or more, which would move or add levels on the valence band's side.", "At a charge of +3, some of the holes are in a bond between the host's own O atoms. In HSE06 the lowest such bond that we found in the perfect crystal, calculated likewise, has its own level (+2/0) 0.93 eV below the valence-band top. To move two of the defect's holes into one far away would cost 4.14 eV at +3."], "on DD-RSH-CAM": ["Our DFT code then relaxed the perfect cell and ten of the defect's structures in DD-RSH-CAM, on the same lattice. The perfect cell's atoms moved by up to 0.10 Å, which gained 1.05 eV, and the defect's structures were given the same moves beforehand. The valence-band top and the gap of 10.96 eV are DD-RSH-CAM's by our DFT code for the crystal's own cell, whose atoms were relaxed likewise, but on a k-mesh and with its symmetry kept. That widened the gap by 0.13 eV. DD-RSH-CAM's share of exact exchange falls from 100% at short range to 42% at long range, which is the inverse of the crystal's electronic permittivity, and is half way between at 0.3 Å.", "At each structure's end our DFT code searched for a lower electronic state, with the net spin free. The atoms were held in that search, so it can miss a state that is lower only once they have moved. For the states that count it found none more than 0.03 eV lower.", "At a charge of +1 the defect was also relaxed from the structure and spin that it has in HSE06, which gave the state that counts, whose gain on relaxing is from there. Last, this hybrid relaxed the defect straight from each supplied structure. At +3 and +2 that gave the state that counts, whose gain on relaxing is from there.", "With r²SCAN, VASP also relaxed the states that are stable or nearly so in a larger supercell, of 162 atoms whose images lie 13.8 Å apart, and corrected them likewise. That changed their energies by +0.98 eV at +3, +0.87 eV at +2, −0.03 eV at 0 and −0.01 eV at −1. DD-RSH-CAM wasn't run in that cell, and its energies at those charges are given the same changes. Any other charge takes the change of the nearest one that was repeated without a trapped carrier. Where its own hole is spread and not trapped, that state takes the change of the one without it.", "As the Fermi level rises through the gap, the defect's charge goes from +3 to 0, then −1. (+3/0) lies 2.81 eV above the valence-band top and 8.15 eV below the conduction-band bottom. It takes more than one electron at once (negative U), and there the charge +2 lies 1.50 eV higher and +1 lies 0.51 eV higher. (0/−1) lies 3.55 eV above the valence-band top and 7.41 eV below the conduction-band bottom.", "Counting from the valence-band top, the study from r²SCAN's energies, in HSE06's gap of 7.8 eV, has (+3/0) unsettled at 0.25 eV; (0/−1) at 2.55 eV. That puts (0/−1) 5.25 eV below HSE06's conduction-band bottom. That study's energy at a charge of 0 isn't plain r²SCAN's, whose self-interaction tends to spread a carrier. The trapped hole's energy is taken from its orbital, as calculated in the same structure without that carrier.", "At a charge of −1, it has 4 O at 1.71 Å, where Si had 4 O at 1.59 Å. At a charge of 0, with one unpaired electron and 87% of the atoms' spin on one O, it has 4 O at 1.67 to 1.89 Å, where Si had 4 O at 1.59 Å. At a charge of +3, with two unpaired electrons and 99% of the atoms' spin on two O, it has 4 O at 1.66 to 1.91 Å, where Si had 4 O at 1.59 Å (of which 2 O are now 3.52 to 3.66 Å away), and lies 2.2 Å off the site, and 2 Si atoms have moved 1.4 Å away from the defect's site, and two O have formed a bond of 1.16 Å.", "The defect's own relaxation in DD-RSH-CAM gained 0.58 eV at +3, 0.56 eV at +2, 0.13 eV at +1, 0.06 eV at 0 and 0.02 eV at −1. With self-interaction taken out, the study in r²SCAN traps a hole 2.55 eV from the valence-band top, at a charge of 0. Methods can differ by half an eV or more on such a carrier, even on one structure.", "At a charge of 0 the defect can capture an electron from the conduction-band bottom, which frees 7.41 eV. The atoms then move, by 1.8 amu^½ Å in mass-weighted distance, and give 1.85 eV to phonons, so the emission peaks at 5.56 eV. Of that relaxation, 0.40 eV is the correction for the cell's size, mostly for the ions' polarisation beyond it. The motion and its forces are only those within the cell. By the forces that set off that motion, the phonons' mean energy is 92 meV, and so the Huang–Rhys factor is 20. That makes the band 0.97 eV wide at half its height in the cold, and 1.00 eV at 300 K. The two states' parabolas cross 4.2 eV up, which is the classical barrier to capture without light. Any error in DD-RSH-CAM's gap passes into these energies. Stiff modes rule the phonons' mean energy, so the Huang–Rhys factor is a lower bound. This hybrid's light, as it's calculated here, wasn't checked against measurement.", "In the study in r²SCAN, the last hole at a charge of +3 is bound hardly more deeply, if at all, than one that traps itself in the perfect crystal, which gains 0.68 eV with its self-interaction avoided. So it may belong or pass to the host, and that charge may not be stable. In our tests on oxides of Zn, Cd or main-group metals, DD-RSH-CAM's gap was usually wider than the measured one, in nine of them by 0.7 eV on average. So this gap may be too wide, and levels may lie nearer one edge or both than is given.", "The search didn't go past a charge of +3, at which two O are bonded to each other. Such a state can often take a further hole, so a higher charge may be stable.", "The search can miss holes that are trapped on separate anions, and the hybrid was given a further start for them only where its notes say so, on one choice of atoms. So a state with several holes may lie lower than any here, by some tenths of an eV or more, which would move or add levels on the valence band's side.", "At a charge of +3, some of the holes are in a bond between the host's own O atoms. We have no sound result for such a bond in the perfect crystal, which may form it as readily, so a level at which it forms may be the host's rather than the guest's."]}, "run_times": ["HSE06 single point, with a search for lower states, in our DFT code (72 atoms): 12 s on one H200.", "HSE06 relaxation, with a search for lower states, in our DFT code, 9 runs (72 atoms): 12 to 69 s each on one H200.", "HSE06 band edges of the host in our DFT code (9 atoms): 10 s on 16 vCPUs (AMD EPYC).", "HSE06 relaxation of the host's own cell in our DFT code (9 atoms): 19 s on 8 vCPUs (AMD EPYC).", "HSE06 band edges of the host in our DFT code (9 atoms): 29 s on 8 vCPUs (Intel Xeon).", "DD-RSH-CAM single point, with a search for lower states, in our DFT code, 2 runs (72 atoms): 11 to 22 s each on one H200.", "DD-RSH-CAM relaxation, with a search for lower states, in our DFT code, 8 runs (72 atoms): 17 to 121 s each on one H200.", "DD-RSH-CAM band edges of the host in our DFT code (9 atoms): 22 s on 16 vCPUs (AMD EPYC).", "DD-RSH-CAM relaxation of the host's own cell in our DFT code (9 atoms): 56 s on 8 vCPUs (AMD EPYC).", "DD-RSH-CAM band edges of the host in our DFT code (9 atoms): 30 s on 8 vCPUs (AMD EPYC).", "DD-RSH-CAM relaxation, with a search for lower states, in our DFT code, 4 runs (72 atoms): 31 to 145 s each on one H100.", "HSE06 relaxation, with a search for lower states, in our DFT code, 5 runs (72 atoms): 18 to 44 s each on one H100.", "HSE06 single point, with a search for lower states, in our DFT code (72 atoms): 15 s on one H100.", "HSE06 single point of a reference in our DFT code, 2 runs (1 to 2 atoms): 11 s each on 8 vCPUs (AMD EPYC).", "r²SCAN single point, with a search for lower states, in our DFT code, 4 runs (72 atoms): 33 to 69 s each on 8 vCPUs (AMD EPYC).", "r²SCAN single point of a reference in our DFT code, 2 runs (1 to 2 atoms): 3 s each on 8 vCPUs (AMD EPYC)."]}